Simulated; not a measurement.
{"formula": "Rb2Bi2USe6", "space_group": "C2/m", "property": "effective masses", "method": {"name": "r²SCAN+rVV10 without spin–orbit coupling or phonons, as the bare bands' conductivity masses, averaged over each edge's carriers at 300 K", "program": "The DFT code and BoltzTraP2 26.3.1"}, "notes": ["A carrier's mass is the harmonic mean over directions.", "The distance to the next band is the least at one k-point, among the states within 0.1 eV of the edge.", "The moments are held in their order, which a real crystal may have lost at 300 K. Another order, even of nearly the same energy, can halve or double a heavy mass.", "Values are capped at 50 mₑ. A heavier mass is only rough, and the interpolation's noise can make it far too light.", "In reality an actinide's 5f bands are much changed by spin–orbit coupling and by correlation, which are left out, so the figures for any edge that is made of them are only a rough guide.", "The remaining notes are on the crystal's structure and ground state.", "A partly filled 5f shell has several states in r²SCAN, and a calculation can end in one that is up to 0.1 eV per atom above the lowest, with another gap and another ranking of the magnetic orders.", "The ground state's moments on uranium are the spins alone, without the orbital moments that spin–orbit coupling brings. The real moments on uranium, and their order, may be quite different, or they may vanish.", "r²SCAN puts the filled 5f levels of uranium too high and the empty ones too low, so the real gap may be much wider than r²SCAN's.", "The ground state's band edges weren't searched for again with spin–orbit coupling, so its gap with that may be too wide. The ground state's two gaps alone don't show whether spin–orbit coupling has inverted the bands.", "With spin–orbit coupling a gap in r²SCAN+rVV10 is usually too narrow, unless the bands are inverted, so it needn't be nearer the real one than the gap without.", "r²SCAN+rVV10 can choose the wrong magnetic order, or give one to a crystal that really has none."], "caution": "Some of these results are doubtful; see the notes after them.", "values": {"electron_mass_mₑ": 24, "electron_masses_by_direction_mₑ": {"at 5° from c": 18, "at 5° from the normal to the bc plane": 21, "along b": 47}, "electron_density_of_states_mass_mₑ": 13, "effective_density_of_conduction_states_at_300_K_per_cm3": 1.1e+21, "distance_to_the_next_conduction_band_of_its_spin_eV": 0.0, "hole_mass_mₑ": 18, "hole_masses_by_direction_mₑ": {"along a": 7.2, "normal to the ab plane": 40, "along b": "over 50"}, "hole_density_of_states_mass_mₑ": 8.9, "effective_density_of_valence_states_at_300_K_per_cm3": 6.6e+20, "distance_to_the_next_valence_band_of_its_spin_eV": 0.0}, "structure": {"cell": {"a": 7.323, "b": 12.612, "c": 8.44, "beta": 107.31}, "sites": [["Rb", "4g", 0, 0.1699, 0], ["Bi", "4h", 0, 0.3308, 0.5], ["U", "2c", 0, 0, 0.5], ["Se", "4i", 0.2547, 0, 0.3032], ["Se", "8j", 0.2331, 0.1616, 0.7004]], "relaxed_in": "r²SCAN+rVV10", "starting_structure": "a calculated one from the Alexandria database"}, "ground_state": {"method": "r²SCAN+rVV10", "program": "dft", "energy_above_hull_meV_per_atom": 0, "magnetic_order": "antiferromagnetic"}, "notes_on_the_results": {"notes": ["Holes: 7.22 mₑ along a, 40.5 normal to the ab plane and 140 along b, with a harmonic mean of 17.6. Their density-of-states mass, with all bands and valleys, is 8.88 mₑ. At the edge's own wavevector, the next band of its spin lies 0.09 eV lower. Among the states within 0.1 eV of the edge, that vertical distance falls to zero.", "The gap of these bands, 1.02 eV, is well under HSE06's, 2.45, so their edges may be other states than the real ones, or have other shapes.", "The magnetic cell is twice as large as the crystal's primitive cell. That folds the bands, so the next band can be the same one, brought from another wavevector.", "The interpolation failed our checks on a uniform k-mesh of 90 points, so these masses are from one of 224, with any finer points near the band edges.", "The remaining notes are on the crystal's structure and ground state.", "The spins lie 7.3 Å or more apart and hardly couple, so they would be paramagnetic at all but the lowest temperatures."], "on_the_method": {"known_error": "We have no test on magnets or on bands as narrow as its electrons' and holes', whose masses depend strongly on the functional, and whose real carriers often hop as small polarons."}}, "run_times": {"this_property": ["r²SCAN+rVV10 single point with band energies, 10 runs (22 atoms, 60 k-points, spin-polarised): from 49 s (bands at 1 k-point) to 6.9 min (bands at 320 k-points) on 16 vCPUs (Intel Xeon), summing to 33 min.", "BoltzTraP2, band interpolation and Boltzmann transport, 2 runs (22 atoms, 10 bands): 2 s (345 irreducible k-points) and 3 s (90 irreducible k-points) on 4 vCPUs (AMD EPYC).", "Together these used 8.9 vCPU-hours."]}}